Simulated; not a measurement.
{"series": "A free film of tetragonal (P4₂/nmc) ZrO2 with (001) faces, 6 layers of cations thick, at its crystal's own lattice, bare", "what_changes": "the cell, in which a larger one allows more reconstructions", "about": "These values are gathered from the members' own records, and the series may have further members that aren't given here. A pair of members is compared in the methods that have both. The methods disagree on it if two put it in opposite orders, each by more than any stated margin, and it's otherwise too close to tell if one is within that margin. Signs are counted likewise. A percentage is null where the mean size is within the margin. Agreement between methods doesn't show that they're right.", "quantities": [{"quantity": "the mean surface energy of its two faces, in J/m²", "methods_and_checks": ["Single points, in VASP unless another code is named, on r²SCAN+rVV10 structures that the learned potential PET-MAD searched, at 0 K with static nuclei. One-shot HSE06 is HSE06's energy and levels on r²SCAN+rVV10's orbitals, without self-consistency. r²SCAN+rVV10's bare surface energies, as means over Wulff shapes, against 17 measured on oxides, nearly all by calorimetry on powders: 28% off on average (our mark is 25%), and 7 are too large in size; the changes between them are 79% off (mark 50%), and 37 of 49 go the right way. This missed our marks. The measurements disagree too: monoclinic ZrO2 has 3.45 J/m² by its heat of solution (Radha et al., 2009), and 1.93 by that of adsorbing water (Drazin and Castro, 2015). r²SCAN+rVV10's shifts of the outer atoms, against 18 from diffraction on TiO2, Al2O3, MgO and ZnO: 64% off on average (our mark is 40%), and 12 are too large in size; 16 of 18 have the right sign. This missed our marks. A search with twice the effort, from another seed, found a lower form, by over 0.02 J/m², in 0 of 40 bare films that keep their phase. The largest gain was 0.00 J/m², or 0% of their mean surface energy. The records give the forms so found, but a film with no such start may have missed as much."], "members": [{"member": "1×1", "note": "A film that we count as having left this phase is 0.03 J/m² lower in r²SCAN+rVV10.", "r²SCAN+rVV10": 1.649, "r²SCAN": 1.385, "PBEsol": 1.354, "LDA": 1.664, "one-shot HSE06": 1.269, "HSE06": 1.273}, {"member": "1×2", "note": "It isn't the lowest form, as in the face's smallest cell a film that we count as having left this phase lies 0.03 J/m² lower in r²SCAN+rVV10.", "r²SCAN+rVV10": 1.648, "r²SCAN": 1.383, "PBEsol": 1.354, "LDA": 1.666, "one-shot HSE06": 1.269, "HSE06": 1.273}, {"member": "2×1", "note": "A film that we count as having left this phase is 0.02 J/m² lower in r²SCAN+rVV10.", "r²SCAN+rVV10": 1.648, "r²SCAN": 1.383, "PBEsol": 1.354, "LDA": 1.667, "one-shot HSE06": 1.269, "HSE06": 1.273}], "agreement": {"margin": 0.02, "all methods": {"on_each_member's_sign": {"agree": 3, "disagree": 0}, "on_each_pair's_order": {"agree": 0, "disagree": 0, "too_close_to_tell": 3}}, "r²SCAN against r²SCAN+rVV10": {"on_each_member's_sign": {"agree": 3, "disagree": 0}, "on_each_pair's_order": {"agree": 0, "disagree": 0, "too_close_to_tell": 3}, "mean_difference": -0.265, "mean_absolute_difference_as_percent_of_the_mean_size": 16.1, "mean_absolute_difference_in_changes_between_members_as_percent_of_their_mean_size": null}, "PBEsol against r²SCAN+rVV10": {"on_each_member's_sign": {"agree": 3, "disagree": 0}, "on_each_pair's_order": {"agree": 0, "disagree": 0, "too_close_to_tell": 3}, "mean_difference": -0.294, "mean_absolute_difference_as_percent_of_the_mean_size": 17.9, "mean_absolute_difference_in_changes_between_members_as_percent_of_their_mean_size": null}, "LDA against r²SCAN+rVV10": {"on_each_member's_sign": {"agree": 3, "disagree": 0}, "on_each_pair's_order": {"agree": 0, "disagree": 0, "too_close_to_tell": 3}, "mean_difference": 0.0173, "mean_absolute_difference_as_percent_of_the_mean_size": 1.1, "mean_absolute_difference_in_changes_between_members_as_percent_of_their_mean_size": null}, "one-shot HSE06 against r²SCAN+rVV10": {"on_each_member's_sign": {"agree": 3, "disagree": 0}, "on_each_pair's_order": {"agree": 0, "disagree": 0, "too_close_to_tell": 3}, "mean_difference": -0.379, "mean_absolute_difference_as_percent_of_the_mean_size": 23.0, "mean_absolute_difference_in_changes_between_members_as_percent_of_their_mean_size": null}, "HSE06 against r²SCAN+rVV10": {"on_each_member's_sign": {"agree": 3, "disagree": 0}, "on_each_pair's_order": {"agree": 0, "disagree": 0, "too_close_to_tell": 3}, "mean_difference": -0.375, "mean_absolute_difference_as_percent_of_the_mean_size": 22.8, "mean_absolute_difference_in_changes_between_members_as_percent_of_their_mean_size": null}}}, {"quantity": "the film's energy over the compound's usual crystal, in meV per cation", "methods_and_checks": ["Single points, in VASP unless another code is named, on r²SCAN+rVV10 structures that the learned potential PET-MAD searched, at 0 K with static nuclei. One-shot HSE06 is HSE06's energy and levels on r²SCAN+rVV10's orbitals, without self-consistency. r²SCAN+rVV10's bare surface energies, as means over Wulff shapes, against 17 measured on oxides, nearly all by calorimetry on powders: 28% off on average (our mark is 25%), and 7 are too large in size; the changes between them are 79% off (mark 50%), and 37 of 49 go the right way. This missed our marks. The measurements disagree too: monoclinic ZrO2 has 3.45 J/m² by its heat of solution (Radha et al., 2009), and 1.93 by that of adsorbing water (Drazin and Castro, 2015). r²SCAN+rVV10's shifts of the outer atoms, against 18 from diffraction on TiO2, Al2O3, MgO and ZnO: 64% off on average (our mark is 40%), and 12 are too large in size; 16 of 18 have the right sign. This missed our marks. A search with twice the effort, from another seed, found a lower form, by over 0.02 J/m², in 0 of 40 bare films that keep their phase. The largest gain was 0.00 J/m², or 0% of their mean surface energy. The records give the forms so found, but a film with no such start may have missed as much."], "members": [{"member": "1×1", "note": "A film that we count as having left this phase is 0.03 J/m² lower in r²SCAN+rVV10.", "r²SCAN+rVV10": 504.2, "r²SCAN": 452.0, "PBEsol": 442.6, "LDA": 502.1, "one-shot HSE06": 437.9, "HSE06": 437.6}, {"member": "1×2", "note": "It isn't the lowest form, as in the face's smallest cell a film that we count as having left this phase lies 0.03 J/m² lower in r²SCAN+rVV10.", "r²SCAN+rVV10": 503.9, "r²SCAN": 451.6, "PBEsol": 442.7, "LDA": 502.8, "one-shot HSE06": 437.7, "HSE06": 437.5}, {"member": "2×1", "note": "A film that we count as having left this phase is 0.02 J/m² lower in r²SCAN+rVV10.", "r²SCAN+rVV10": 503.9, "r²SCAN": 451.6, "PBEsol": 442.7, "LDA": 502.8, "one-shot HSE06": 437.7, "HSE06": 437.5}], "agreement": {"margin": 3.0, "all methods": {"on_each_member's_sign": {"agree": 3, "disagree": 0}, "on_each_pair's_order": {"agree": 0, "disagree": 0, "too_close_to_tell": 3}}, "r²SCAN against r²SCAN+rVV10": {"on_each_member's_sign": {"agree": 3, "disagree": 0}, "on_each_pair's_order": {"agree": 0, "disagree": 0, "too_close_to_tell": 3}, "mean_difference": -52.3, "mean_absolute_difference_as_percent_of_the_mean_size": 10.4, "mean_absolute_difference_in_changes_between_members_as_percent_of_their_mean_size": null}, "PBEsol against r²SCAN+rVV10": {"on_each_member's_sign": {"agree": 3, "disagree": 0}, "on_each_pair's_order": {"agree": 0, "disagree": 0, "too_close_to_tell": 3}, "mean_difference": -61.3, "mean_absolute_difference_as_percent_of_the_mean_size": 12.2, "mean_absolute_difference_in_changes_between_members_as_percent_of_their_mean_size": null}, "LDA against r²SCAN+rVV10": {"on_each_member's_sign": {"agree": 3, "disagree": 0}, "on_each_pair's_order": {"agree": 0, "disagree": 0, "too_close_to_tell": 3}, "mean_difference": -1.43, "mean_absolute_difference_as_percent_of_the_mean_size": 0.3, "mean_absolute_difference_in_changes_between_members_as_percent_of_their_mean_size": null}, "one-shot HSE06 against r²SCAN+rVV10": {"on_each_member's_sign": {"agree": 3, "disagree": 0}, "on_each_pair's_order": {"agree": 0, "disagree": 0, "too_close_to_tell": 3}, "mean_difference": -66.2, "mean_absolute_difference_as_percent_of_the_mean_size": 13.1, "mean_absolute_difference_in_changes_between_members_as_percent_of_their_mean_size": null}, "HSE06 against r²SCAN+rVV10": {"on_each_member's_sign": {"agree": 3, "disagree": 0}, "on_each_pair's_order": {"agree": 0, "disagree": 0, "too_close_to_tell": 3}, "mean_difference": -66.5, "mean_absolute_difference_as_percent_of_the_mean_size": 13.2, "mean_absolute_difference_in_changes_between_members_as_percent_of_their_mean_size": null}}}, {"quantity": "the film's gap, in eV", "methods_and_checks": ["Single points, in VASP unless another code is named, on r²SCAN+rVV10 structures that the learned potential PET-MAD searched, at 0 K with static nuclei. One-shot HSE06 is HSE06's energy and levels on r²SCAN+rVV10's orbitals, without self-consistency. The crystals' ionisation energies in HSE06, one-shot or self-consistent, against 9 from photoemission on oxides and GaN: 7% off on average (our mark is 10%), and 3 are too large in size; the changes between them are 71% off (mark 50%), and 24 of 27 go the right way. This missed our marks. A search with twice the effort, from another seed, found a lower form, by over 0.02 J/m², in 0 of 40 bare films that keep their phase. The largest gain was 0.00 J/m², or 0% of their mean surface energy. The records give the forms so found, but a film with no such start may have missed as much. One-shot gaps are wider than self-consistent ones by 10% in TiO2, 32% in CeO2, and within 5% of them in our other compounds that had both."], "members": [{"member": "1×1", "note": "A film that we count as having left this phase is 0.03 J/m² lower in r²SCAN+rVV10.", "r²SCAN+rVV10": 3.91, "one-shot HSE06": 5.13, "HSE06": 5.01}, {"member": "1×2", "note": "It isn't the lowest form, as in the face's smallest cell a film that we count as having left this phase lies 0.03 J/m² lower in r²SCAN+rVV10.", "r²SCAN+rVV10": 3.92, "one-shot HSE06": 5.13, "HSE06": 5.01}, {"member": "2×1", "note": "A film that we count as having left this phase is 0.02 J/m² lower in r²SCAN+rVV10.", "r²SCAN+rVV10": 3.92, "one-shot HSE06": 5.13, "HSE06": 5.01}], "agreement": {"margin": 0.05, "all methods": {"on_each_member's_sign": {"agree": 3, "disagree": 0}, "on_each_pair's_order": {"agree": 0, "disagree": 0, "too_close_to_tell": 3}}, "one-shot HSE06 against r²SCAN+rVV10": {"on_each_member's_sign": {"agree": 3, "disagree": 0}, "on_each_pair's_order": {"agree": 0, "disagree": 0, "too_close_to_tell": 3}, "mean_difference": 1.21, "mean_absolute_difference_as_percent_of_the_mean_size": 31.0, "mean_absolute_difference_in_changes_between_members_as_percent_of_their_mean_size": null}, "HSE06 against r²SCAN+rVV10": {"on_each_member's_sign": {"agree": 3, "disagree": 0}, "on_each_pair's_order": {"agree": 0, "disagree": 0, "too_close_to_tell": 3}, "mean_difference": 1.09, "mean_absolute_difference_as_percent_of_the_mean_size": 27.9, "mean_absolute_difference_in_changes_between_members_as_percent_of_their_mean_size": null}}}, {"quantity": "the crystal's ionisation energy through the film's faces, as their mean, in eV", "methods_and_checks": ["Single points, in VASP unless another code is named, on r²SCAN+rVV10 structures that the learned potential PET-MAD searched, at 0 K with static nuclei. One-shot HSE06 is HSE06's energy and levels on r²SCAN+rVV10's orbitals, without self-consistency. The crystals' ionisation energies in HSE06, one-shot or self-consistent, against 9 from photoemission on oxides and GaN: 7% off on average (our mark is 10%), and 3 are too large in size; the changes between them are 71% off (mark 50%), and 24 of 27 go the right way. This missed our marks. A search with twice the effort, from another seed, found a lower form, by over 0.02 J/m², in 0 of 40 bare films that keep their phase. The largest gain was 0.00 J/m², or 0% of their mean surface energy. The records give the forms so found, but a film with no such start may have missed as much. One-shot gaps are wider than self-consistent ones by 10% in TiO2, 32% in CeO2, and within 5% of them in our other compounds that had both."], "members": [{"member": "1×1", "note": "A film that we count as having left this phase is 0.03 J/m² lower in r²SCAN+rVV10.", "r²SCAN+rVV10": 8.12, "one-shot HSE06": 8.84, "HSE06": 8.86}, {"member": "1×2", "note": "It isn't the lowest form, as in the face's smallest cell a film that we count as having left this phase lies 0.03 J/m² lower in r²SCAN+rVV10.", "r²SCAN+rVV10": 8.11, "one-shot HSE06": 8.84, "HSE06": 8.85}, {"member": "2×1", "note": "A film that we count as having left this phase is 0.02 J/m² lower in r²SCAN+rVV10.", "r²SCAN+rVV10": 8.11, "one-shot HSE06": 8.84, "HSE06": 8.85}], "agreement": {"margin": 0.05, "all methods": {"on_each_member's_sign": {"agree": 3, "disagree": 0}, "on_each_pair's_order": {"agree": 0, "disagree": 0, "too_close_to_tell": 3}}, "one-shot HSE06 against r²SCAN+rVV10": {"on_each_member's_sign": {"agree": 3, "disagree": 0}, "on_each_pair's_order": {"agree": 0, "disagree": 0, "too_close_to_tell": 3}, "mean_difference": 0.727, "mean_absolute_difference_as_percent_of_the_mean_size": 9.0, "mean_absolute_difference_in_changes_between_members_as_percent_of_their_mean_size": null}, "HSE06 against r²SCAN+rVV10": {"on_each_member's_sign": {"agree": 3, "disagree": 0}, "on_each_pair's_order": {"agree": 0, "disagree": 0, "too_close_to_tell": 3}, "mean_difference": 0.74, "mean_absolute_difference_as_percent_of_the_mean_size": 9.1, "mean_absolute_difference_in_changes_between_members_as_percent_of_their_mean_size": null}}}, {"quantity": "the mean surface stress, in N/m", "methods_and_checks": ["Single points, in VASP unless another code is named, on r²SCAN+rVV10 structures that the learned potential PET-MAD searched, at 0 K with static nuclei. One-shot HSE06 is HSE06's energy and levels on r²SCAN+rVV10's orbitals, without self-consistency. It hasn't been checked against measurements. A search with twice the effort, from another seed, found a lower form, by over 0.02 J/m², in 0 of 40 bare films that keep their phase. The largest gain was 0.00 J/m², or 0% of their mean surface energy. The records give the forms so found, but a film with no such start may have missed as much."], "members": [{"member": "1×1", "note": "A film that we count as having left this phase is 0.03 J/m² lower in r²SCAN+rVV10.", "r²SCAN+rVV10": 1.94}, {"member": "1×2", "note": "It isn't the lowest form, as in the face's smallest cell a film that we count as having left this phase lies 0.03 J/m² lower in r²SCAN+rVV10.", "r²SCAN+rVV10": 1.96}, {"member": "2×1", "note": "A film that we count as having left this phase is 0.02 J/m² lower in r²SCAN+rVV10.", "r²SCAN+rVV10": 1.97}]}]}